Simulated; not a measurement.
{"material": "amorphous Ni₅₀W₅₀", "nominal_atomic_percent": {"Ni": 50.0, "W": 50.0}, "how_its_cells_were_made": "The learned potential PET-MAD-S 1.6 cooled 6 melts of about 100 atoms (starting temperature 2100 to 2600 K) at 16 to 20 K/ps, with its pressure corrected to DFT's, to 45% of their starting temperature, and then to 300 K in a few ps. VASP, in r²SCAN at one k-point, without spin, then relaxed each glass's atoms and volume at 0 K. So fast a quench leaves more disorder than a real glass has, and the composition may really crystallise or unmix.", "cell": "Number 3 of 6. One cell's values scatter about the glass's.", "atoms_in_the_cell": {"Ni": 50, "W": 50}, "structure": {"method": "A learned potential's quench, relaxed in r²SCAN by VASP.", "cubic_cell_side_angstrom": 11.015, "positions_angstrom": {"Ni": [[0.35, 3.36, 0.18], [10.45, 1.3, 0.57], [10.35, 10.53, 8.08], [1.21, 3.02, 7.66], [8.62, 10.59, 0.78], [3.98, 6.98, 3.91], [2.94, 7.7, 9.6], [1.37, 5.14, 6.27], [6.07, 2.06, 3.18], [0.39, 5.0, 3.83], [9.78, 3.04, 4.3], [6.59, 1.22, 0.71], [7.98, 7.87, 6.71], [5.93, 6.53, 7.54], [9.75, 8.46, 0.97], [4.5, 9.46, 9.4], [3.36, 3.59, 6.09], [7.94, 3.04, 6.86], [2.59, 3.04, 10.17], [0.74, 9.56, 4.44], [7.5, 3.47, 4.5], [7.88, 7.03, 9.05], [8.62, 6.4, 1.66], [9.54, 3.89, 1.82], [5.84, 7.34, 5.39], [10.8, 10.19, 10.57], [1.07, 8.98, 6.68], [10.15, 4.18, 6.33], [6.23, 8.05, 10.27], [8.09, 2.95, 10.85], [8.71, 9.24, 9.64], [5.18, 9.78, 0.69], [9.63, 5.8, 8.01], [10.57, 0.7, 4.31], [10.03, 1.66, 6.69], [6.39, 8.86, 7.99], [1.05, 9.13, 9.02], [4.82, 6.27, 9.55], [4.94, 3.86, 9.73], [4.36, 5.06, 2.28], [9.22, 9.98, 3.22], [3.77, 6.0, 6.15], [10.0, 8.23, 7.83], [3.26, 1.2, 5.84], [4.85, 0.27, 4.39], [2.71, 10.64, 8.16], [2.21, 3.93, 1.83], [10.34, 7.26, 9.95], [5.46, 4.14, 7.26], [2.72, 4.81, 4.2]], "W": [[10.28, 6.75, 5.76], [2.57, 10.07, 10.8], [0.06, 5.76, 1.13], [3.98, 8.14, 7.34], [3.3, 9.59, 5.37], [2.07, 0.53, 3.73], [5.3, 8.88, 3.29], [3.7, 2.23, 8.04], [3.1, 4.92, 8.28], [7.67, 5.52, 6.02], [4.4, 7.44, 0.98], [7.09, 3.96, 2.11], [0.26, 10.4, 1.97], [6.37, 6.4, 2.93], [1.79, 7.29, 5.01], [8.09, 7.95, 4.19], [4.32, 0.96, 10.19], [3.66, 2.61, 3.63], [8.8, 1.52, 2.41], [0.61, 4.89, 9.37], [2.77, 5.52, 10.94], [2.0, 1.3, 0.93], [9.04, 0.86, 9.68], [9.72, 3.15, 8.7], [6.38, 5.58, 0.27], [2.71, 9.19, 2.54], [5.27, 4.57, 4.68], [9.62, 9.67, 5.74], [7.32, 8.43, 1.33], [2.18, 6.4, 2.41], [4.59, 3.04, 0.98], [7.89, 0.11, 7.39], [6.9, 10.75, 2.74], [9.02, 5.39, 3.84], [6.51, 2.06, 8.8], [5.02, 10.94, 7.35], [0.44, 2.48, 2.64], [0.93, 1.18, 9.3], [10.76, 7.69, 3.14], [5.7, 2.04, 5.92], [8.13, 1.06, 4.91], [1.22, 7.96, 0.39], [6.57, 9.78, 5.53], [1.12, 2.79, 5.21], [6.68, 10.56, 9.84], [9.1, 5.14, 10.58], [4.3, 0.53, 1.97], [1.18, 6.94, 8.01], [7.25, 4.68, 8.81], [1.06, 0.39, 6.47]]}}, "density": {"method": "The volume that VASP's r²SCAN gave after the learned potential's quench.", "known_error": "Against 31 measured amorphous metals it was 3% high on average, and its root-mean-square error in a change was 9%.", "g_per_cm3": 15.1}, "resistivity": {"method": "Calculated by the Kubo–Greenwood formula, in r²SCAN without spin, by our plane-wave PAW DFT code, at 500 eV on a shifted 3×3×3 mesh. The formula's delta function is broadened to a half-width of 0.1 eV at 1/e of its height. The conductivity is averaged over the axes. The structure is VASP's relaxed one, with no thermal motion, so the temperature enters only by the Fermi function. Spin–orbit coupling, localisation beyond the cell, and a real sample's impurities, voids and surfaces are left out.", "known_error": "It narrowly missed our bar on 93 measured amorphous metals with under 40% of Mn, Fe and Co. It was about 10% low on average, and the root-mean-square error of the logarithm was 26% (32% among films), against 53% for one constant. By a split made afterwards, the 71 that are based on transition metals give 21% against 28%, with 83% of clearly different pairs in the right order, where our bar is 85%. All ten that measure over 300 µΩ cm came out at 0.4 to 0.7 of that. Only one of the 93 held nitrogen, and none was a boride or phosphide of an early transition metal.", "at_300_k_microohm_cm": 141.0, "at_other_broadenings_microohm_cm": {"0.05 eV": 140.0, "0.2 eV": 138.0, "0.4 eV": 134.0}, "notes_on_the_results": {"cautions": ["Among the checked alloys that were calculated at 100 to 200 µΩ cm, one constant did as well as this method (22%), so a small difference from another such alloy may not be real."]}}, "density_of_states": {"method": "Our sums over the same levels, in r²SCAN without spin, by our plane-wave PAW DFT code, each broadened by exp(−x²/s²) with s = 0.15 eV, and counting both spins.", "known_error": "It wasn't checked against measurements. A measured Sommerfeld coefficient is larger than the bare one, by the electrons' coupling to vibrations and spins.", "at_the_fermi_level_per_ev_and_atom": 0.84}, "run_times": ["r²SCAN ground state and Kubo–Greenwood sums in our DFT code (100 atoms): 256 s on 16 vCPUs (AMD EPYC)."]}